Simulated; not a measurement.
{"film": "amorphous In–Ga–Zn oxide (In:Ga:Zn = 2:1:2)", "defect": "one N in place of an O", "series": "N atoms in place of O in amorphous In–Ga–Zn oxide (In:Ga:Zn = 2:1:2), from site to site", "method": "Plane-wave PAW DFT in our DFT code, at the one k-point (¼, ¼, ¼) and at the film's own fixed lattice. r²SCAN found the structures, with the middle of a smooth cutoff at 330 eV in the searches and then at 540 eV. HSE06, DD-PBE0 and HISS are single points at those structures, at 510 eV. DD-PBE0 has 1/ε∞ = 0.265 of exact exchange, by the film's calculated ε∞, and HISS is a double range-separated hybrid. An even number of electrons was relaxed without spin, and then tested for a lower magnetic state in r²SCAN, but not in the hybrids. \"HSE06, relaxed\" is no single point, but has each structure converged again in HSE06. At each charge DFT relaxed starting structures about the site. Where a first round of those gave a form of the wanted sort, with an even number of electrons, a learned potential proposed more. The lowest form of that sort was taken, which needn't be the lowest in the cell. Where hops were searched, it then settled, step by step, into any lower minimum that it reaches with its charge kept, either over less than 0.2 eV or, if that minimum is no hop away, by a way no higher than its lowest hop. The film wasn't annealed about it. At −1 it's the ion N³⁻ at the chosen O's site, or within 2.5 Å of it. At 0 that N has one hole, and at +1 it's bonded to a neighbouring O, wherever the two then lie. A lone N with two holes, or one that is bonded to several O, wasn't searched. A single hole counts as trapped if two atoms have at least 0.45 of its spin in r²SCAN, by Hirshfeld's moments. r²SCAN tends to spread a hole, and to distort the film too little about it. It may find none where a hybrid would, and the hybrids' single points may bind one too weakly. That, or a missed form, would make the correlation energy U too low. A formation energy has the Fermi level at the same method's conduction edge, counts N from ½N₂ and O from ½O₂ at rest, and has Kumagai and Oba's correction for a charge's images. A level (q/q′) is the Fermi level at which those charges' lowest forms tie. Unless they say otherwise, levels are counted from the same method's conduction edge in the perfect cell, with its atoms at rest, so a positive one is in the band. The valence edge is that cell's highest filled level, and a level under it means that the holes would rather be in the band. Two charges' forms may lie at different places, and what is calculated from both then includes the energy of that move. The edges are from a 2×2×2 mesh through Γ. Electrons that spread over more than a quarter of the atoms are the band's, and give no value. Atoms' charges and spins, lengths and harmonic wavenumbers are r²SCAN's, the last with all but the defect's own atoms held. A free energy adds the ideal gases, those atoms' modes and an O₂'s spin states, less the chosen O's three modes for each O of the film that those atoms include or replace, and no other change in the film's vibrations or edges. To see whether the glass itself had relaxed, each of r²SCAN's forms was undone and relaxed, which can miss a gain. A form one hop away wasn't, and may include one. It's the end of a hop that was recorded, and others may end lower. In, Ga and Zn count as bonded to O, F or N within 2.65, 2.35 and 2.5 Å, and to Cl within 0.35 more. Two anions are bonded within 2.1 Å, or 2.3 with Cl. A metal's count of O leaves out an added O₂. Its bond to O is broken or made if it passes that length by 0.15 Å on both sides. Coordinates are in Å from the middle of the defect's anions, or from the O that has most of a lone hole, as are a form's distances to the chosen site and to other forms. The film's change leaves out any atom that is added or taken out, with its bonds.", "film's_making": "The film is modelled by 7 cubic, periodic and stoichiometric cells of 161 atoms, with no surface and no hydrogen of their own. A learned potential cooled each from a melt, at 10 K/ps from 1,900 to 700 K, at no pressure. 1 more of this film's cells was dropped for beginning to crystallise. r²SCAN relaxed the cells to zero pressure, though a cube keeps a shear stress of about 1 GPa, and aged them: it put a vacancy (neutral, and +2) or a proton at each O, or a hydride beside each metal atom, relaxed, undid that and relaxed again, and kept any form that was over 0.04 eV lower with no O–O or metal–metal bond. A wider search can still find lower ones. A sputtered or ALD film isn't made so, and its structure may differ.", "known_errors": "At 30 sites of ten such defects in three compositions, r²SCAN's search was repeated with up to twice the starts and other random shakes. Of their 55 forms, 51 kept their energy within 0.05 eV. The other four differed by 0.3 to 0.5 eV (20 to 35% of r²SCAN's mean gap), two each way, so a search can miss a lower form. In cells four times as large, relaxed again in r²SCAN at the lower cutoff and with no new search, 55 formation energies moved by 0.13 eV, and 39 levels by 0.12 (root mean squares; both about 9% of that gap). Those of charged added O, of two holes and of two trapped electrons moved by up to 0.5. At the same structures, 16 r²SCAN levels differed in VASP by 0.04 eV, and 47 formation energies by 0.08 (root mean squares; 3 and 6% of that gap). From each method's conduction edge, 27 two-electron levels of added O, and of N, F or Cl in an O's place, lay on average 0.60 eV higher in r²SCAN than in the RPA with G₀W₀'s edge, and 0.42 higher in HSE06 (20 and 14% of G₀W₀'s gap). DD-PBE0's and HISS's differed from the RPA's by 2 and 4% of it (root mean squares).", "lab_check": "No energy or level of this defect in an amorphous film was compared with a measurement, so those and their trends with composition are unchecked. In crystals, the enthalpies of making Zn₃N₂, GaN and InN from their metals' oxides and N₂, with O₂ given off, were compared with measured ones, at 298 K and with r²SCAN's harmonic modes. HSE06's were 8% too low (0.39 eV for each N; a root mean square), which misses our bar of 0.2 eV, DD-PBE0's 8%, r²SCAN's 6% and HISS's 3%. HSE06's changes between metals were off by 22% of the measured changes, within our bar of 50%. In crystalline ZnO, the (0/−1) level's depth under the conduction edge was compared with a measured optical threshold. HSE06's was 45% too shallow (0.95 eV), which misses our bar of 0.3 eV, r²SCAN's 72%, DD-PBE0's 30% and HISS's 27%, though a threshold can overstate a level's depth. There HSE06 puts most of the neutral form's hole on N, as is observed. The level's change between oxides is unchecked. HSE06's gap of amorphous InGaZnO₄ is 21% under measured ones, and DD-PBE0's and HISS's are 8 to 9% over.", "cell": {"atoms": "In28 Ga14 Zn28 O91", "side_Å": 12.69, "film's_density_g/cm³": 6.03}, "site": "cell 7, site 105 (In2Zn), an O that was chosen at random, apart from its cell's others", "that_O_in_the_perfect_film": {"its_metals_(and_how_many_O_each_has)": "Zn at 1.98 Å (4 O), In at 2.08 Å (5 O), In at 2.09 Å (6 O)", "Bader_charge_e": -1.29, "electron's_potential_energy_over_the_mean_at_O_eV": 0.25, "atoms_within_3.5_Å_of_it_xyz": "O 0.00 0.00 0.00; Zn -1.04 0.06 1.68; In 2.06 0.13 -0.23; In -1.43 -0.74 -1.34; Zn -0.48 2.39 -0.79; O -2.02 1.32 -1.35; O -2.65 -0.63 0.72; O 1.54 2.30 -0.66; O 2.06 -2.03 0.44; O 0.02 -0.89 2.90; O 0.20 -2.52 -1.88; O -1.97 1.77 1.92; Zn 0.94 -2.34 2.11; O 2.48 -0.32 -2.22; O -0.43 -0.36 -3.32; Ga 1.14 -1.30 -2.98"}, "cell's_gap_eV": {"r²SCAN": 1.11, "HSE06": 2.23, "DD-PBE0": 3.07, "HISS": 3.14, "HSE06, relaxed": 2.27}, "calculated_static_permittivity_in_the_correction": 13.2, "charges": [{"charge": "+1", "starting_structures": "33, of which 1 shared their charge with a band, or had no bond to hold it", "it_is": "N bonded to an O", "bonds": ["O–N at 1.546 Å"], "its_anions": [{"atom": "O", "its_metals_(and_how_many_O_each_has)": "Zn at 1.92 Å (4 O), In at 2.51 Å (5 O)", "Bader_charge_e": -0.9}, {"atom": "N", "its_metals_(and_how_many_O_each_has)": "Zn at 2.00 Å (3 O), In at 2.15 Å (5 O), In at 2.29 Å (5 O)", "Bader_charge_e": -0.88}], "from_the_chosen_site_Å": 1.16, "film's_change": {"furthest_move": "O by 1.06 Å", "move_over_0.5_Å": "1 O and 2 In", "bonds_broken": "1 In–O, 1 Ga–O and 1 Zn–O", "bonds_made": "3 In–O"}, "atoms_within_3.5_Å_xyz": "O 0.21 0.73 -0.12; N -0.21 -0.73 0.12; In 1.88 -1.14 -0.13; Zn -1.25 1.69 -0.92; Zn -1.42 -0.80 1.71; In -1.86 -1.59 -1.22; O -2.65 0.39 -1.28; Ga 1.94 1.78 1.38; O 2.68 0.09 1.43; Zn -1.28 2.35 1.75; O 1.97 -1.29 -2.19; O -2.53 0.81 1.97; O 0.53 2.61 2.11", "its_own_atoms'_wavenumbers_cm⁻¹": [734, 600, 466, 422, 241, 173], "highest_filled_Kohn–Sham_level,_where_it's_over_the_valence_edge_and_lies_at_the_defect,_from_the_conduction_edge_eV": {"r²SCAN": -0.69, "HSE06": -1.67, "DD-PBE0": -2.49, "HISS": -2.52, "HSE06, relaxed": -1.58}, "formation_energy_eV": {"r²SCAN": 5.31, "HSE06": 5.39, "DD-PBE0": 5.78, "HISS": 6.02, "HSE06, relaxed": 5.41}, "of_which_the_images'_correction_in_r²SCAN_eV": 0.1, "to_add_for_a_free_energy_eV": {"against": "1 bar of N₂ and 0.2 bar of O₂", "100 °C": -0.08}}, {"charge": "0", "starting_structures": "7, of which 1 shared their charge with a band, or had no bond to hold it", "its_anions": [{"atom": "N", "its_metals_(and_how_many_O_each_has)": "Zn at 1.97 Å (3 O), In at 2.13 Å (5 O), In at 2.13 Å (4 O)", "Bader_charge_e": -1.12, "spin": 0.78}], "atoms_with_at_least_0.1_of_the_hole's_spin": [{"atom": "N", "its_metals_(and_how_many_O_each_has)": "Zn at 1.97 Å (3 O), In at 2.13 Å (5 O), In at 2.13 Å (4 O)", "Bader_charge_e": -1.12, "spin": 0.78, "is_the_defect's_own_atom": true}], "from_the_chosen_site_Å": 0.13, "film's_change": {"furthest_move": "In by 0.11 Å"}, "atoms_within_3.5_Å_xyz": "N 0.00 0.00 0.00; Zn -1.09 0.22 1.63; In -1.49 -0.63 -1.38; In 2.10 0.24 -0.29; Zn -0.55 2.61 -0.81; O 1.99 -1.97 0.43; O -2.04 1.46 -1.32; O -2.77 -0.48 0.74; O 1.45 2.42 -0.69; O -0.11 -0.80 2.89; O 0.18 -2.46 -1.95; Zn 0.84 -2.23 2.09; O 2.46 -0.22 -2.29; O -2.03 1.91 1.91; O -0.49 -0.25 -3.35; Ga 1.08 -1.19 -3.02", "formation_energy_eV": {"r²SCAN": 4.45, "HSE06": 4.5, "DD-PBE0": 4.5, "HISS": 4.57, "HSE06, relaxed": 4.49}}, {"charge": "−1", "starting_structures": "25", "it_is": "a nitride ion", "its_anions": [{"atom": "N", "its_metals_(and_how_many_O_each_has)": "Zn at 1.96 Å (3 O), Zn at 1.97 Å (3 O), In at 2.10 Å (4 O), In at 2.12 Å (5 O)", "Bader_charge_e": -1.51}], "from_the_chosen_site_Å": 0.19, "film's_change": {"furthest_move": "O by 0.57 Å", "move_over_0.5_Å": "1 O and 1 Zn", "bonds_broken": "1 Zn–O"}, "atoms_within_3.5_Å_xyz": "N 0.00 0.00 0.00; Zn -0.99 -0.04 1.69; Zn -0.33 1.75 -0.83; In 2.10 -0.06 -0.13; In -1.47 -0.96 -1.20; O -2.23 1.06 -1.35; O 1.79 2.13 -0.65; O -2.72 -0.75 0.87; O 2.04 -2.25 0.57; O -0.07 -1.06 2.99; O -2.01 1.65 2.00; O 0.20 -2.73 -1.81; O -0.44 -0.52 -3.24; O 2.51 -0.52 -2.15; Ga 1.11 -1.46 -2.88; Zn 0.86 -2.50 2.21", "its_own_atoms'_wavenumbers_cm⁻¹": [681, 535, 455], "highest_filled_Kohn–Sham_level,_where_it's_over_the_valence_edge_and_lies_at_the_defect,_from_the_conduction_edge_eV": {"r²SCAN": -0.46, "HSE06": -1.45, "DD-PBE0": -2.27, "HISS": -2.23, "HSE06, relaxed": -1.54}, "formation_energy_eV": {"r²SCAN": 4.22, "HSE06": 3.97, "DD-PBE0": 3.63, "HISS": 3.75, "HSE06, relaxed": 3.93}, "of_which_the_images'_correction_in_r²SCAN_eV": 0.12, "to_add_for_a_free_energy_eV": {"against": "1 bar of N₂ and 0.2 bar of O₂", "100 °C": -0.04}}], "between_the_charges'_forms_in_r²SCAN_Å": {"+1 and 0": 1.2, "+1 and −1": 1.0, "0 and −1": 0.3}, "levels_from_the_conduction_edge_eV": {"(+1/−1)": {"r²SCAN": -0.54, "HSE06": -0.71, "DD-PBE0": -1.08, "HISS": -1.14, "HSE06, relaxed": -0.74}, "(+1/0)": {"r²SCAN": -0.86, "HSE06": -0.9, "DD-PBE0": -1.28, "HISS": -1.45, "HSE06, relaxed": -0.92}, "(0/−1)": {"r²SCAN": -0.23, "HSE06": -0.53, "DD-PBE0": -0.87, "HISS": -0.82, "HSE06, relaxed": -0.56}}, "those_levels_over_the_valence_edge_eV": {"(+1/−1)": {"r²SCAN": 0.57, "HSE06": 1.52, "DD-PBE0": 1.99, "HISS": 2.0, "HSE06, relaxed": 1.52}, "(+1/0)": {"r²SCAN": 0.25, "HSE06": 1.34, "DD-PBE0": 1.79, "HISS": 1.69, "HSE06, relaxed": 1.35}, "(0/−1)": {"r²SCAN": 0.89, "HSE06": 1.71, "DD-PBE0": 2.2, "HISS": 2.32, "HSE06, relaxed": 1.7}}, "correlation_energy_U,_the_second_electron's_level_less_the_first's_eV": {"r²SCAN": 0.64, "HSE06": 0.37, "DD-PBE0": 0.4, "HISS": 0.63, "HSE06, relaxed": 0.36}, "stablest_of_these_charges_at_the_conduction_edge,_before_any_hop": {"r²SCAN": "−1", "HSE06": "−1", "DD-PBE0": "−1", "HISS": "−1", "HSE06, relaxed": "−1"}, "those_methods_agree_on_it": true, "formation_energy_of_this_site's_bare_vacancy,_before_any_settling_elsewhere,_by_charge_eV": {"+2": {"r²SCAN": 2.74, "HSE06": 2.94, "DD-PBE0": 3.7, "HISS": 4.08, "HSE06, relaxed": 2.99}, "0": {"r²SCAN": 3.45, "HSE06": 3.14, "DD-PBE0": 3.17, "HISS": 3.41, "HSE06, relaxed": 3.08}}, "energy_of_filling_it_from_½N₂,_with_electrons_at_the_conduction_edge_eV": {"from charge 0 to −1": {"r²SCAN": 0.77, "HSE06": 0.83, "DD-PBE0": 0.46, "HISS": 0.34, "HSE06, relaxed": 0.85}, "from charge +2 to −1": {"r²SCAN": 1.48, "HSE06": 1.03, "DD-PBE0": -0.07, "HISS": -0.33, "HSE06, relaxed": 0.94}}, "note_on_the_runs": "A run of rough relaxations has up to four, with the time of all and the steps of the longest.", "run_times": ["rough r²SCAN relaxations of a search, in our DFT code, 26 runs (161 atoms): 83 to 1,592 s each on 4 vCPUs (AMD EPYC, Intel Xeon).", "relaxations with a learned potential, and not DFT, 2 runs (161 atoms): 6 s each on one shared H100.", "r²SCAN relaxation and single point, in our DFT code, 3 runs (161 atoms): 169 to 365 s each on 8 vCPUs (AMD EPYC, Intel Xeon).", "single points in HSE06, DD-PBE0, HISS, with the search for lower states, in our DFT code, 3 runs (161 atoms): 41 to 109 s each on one H100.", "HSE06 relaxation and single point, in our DFT code, 3 runs (161 atoms): 24 to 47 s each on one H100.", "r²SCAN force constants by finite differences, in our DFT code, 3 runs (161 atoms): 162 to 1,026 s each on 8 vCPUs (AMD EPYC, Intel Xeon).", "the molecule N₂ in each method, with its modes, in our DFT code (2 atoms): 119 s on 8 vCPUs (AMD EPYC).", "the molecule O₂ in each method, in our DFT code (2 atoms): 48 s on one H200.", "rough r²SCAN relaxations of a search, in our DFT code (161 atoms): 15 s on one H100.", "r²SCAN relaxation and single point, in our DFT code (161 atoms): 20 s on one H200.", "single points in HSE06, DD-PBE0, HISS, with the search for lower states, in our DFT code (161 atoms): 41 s on one H200.", "HSE06 relaxation and single point, in our DFT code (161 atoms): 20 s on one H200.", "single points in r²SCAN, HSE06, DD-PBE0, HISS, with the search for lower states, in our DFT code (161 atoms): 128 s on one H200.", "single points in HSE06, with the search for lower states, in our DFT code (161 atoms): 36 s on one H200."]}